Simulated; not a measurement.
{"formula": "Sr2MnHfO6", "space_group": "C2/m", "property": "electronic permittivity and Born charges", "method": {"name": "HSE06 perturbation theory, with the ions held, on the structure from r²SCAN+U (U = 1.7 eV on Mn), in its magnetic order and averaged over that order's domains", "program": "dft", "known_error": "In our tests of HSE06 on 15 magnetic insulators, beside four in which it gave no value or didn't finish, the electronic permittivity was typically 6% from the measured one, and no crystal's mean error was much over 10%, except in two compounds of Eu, whose values were 20 and 51% too high."}, "notes": ["The indices and the reflectance, at normal incidence, hold well below the gap and above the vibrations, and the polarisability is by Clausius and Mossotti's relation. A single permittivity is a mean over directions, and the single index and the reflectance follow from the mean electronic permittivity. The principal indices are listed lowest first, and the birefringence is their spread.", "Tensors have x along a and y in the plane of a and b, and a Born tensor is that of the atom at its site's listed position, with a row for each direction of the field. An element's sites are numbered in the structure's order.", "The structure's stability wasn't tested in HSE06.", "The values leave out spin–orbit coupling.", "The remaining notes are on the crystal's structure and ground state.", "In our tests on oxides, the gap in r²SCAN with a U missed measured ones by 0.5 eV on average, and was about as often too wide as too narrow.", "r²SCAN+U can choose the wrong magnetic order, or give one to a crystal that really has none."], "caution": "The crystal's structure or ground state is in some doubt; see the notes after the results.", "structure": {"cell": {"a": 9.652, "b": 5.572, "c": 5.593, "beta": 125.35}, "sites": [["Sr", "4i", 0.2505, 0, 0.7516], ["Mn", "2a", 0, 0, 0], ["Hf", "2d", 0, 0.5, 0.5], ["O", "4i", 0.2402, 0, 0.2764], ["O", "8j", 0.0186, 0.2406, 0.7786]], "relaxed_in": "r²SCAN+U (U = 1.7 eV on Mn)", "starting_structure": "a calculated one from the Alexandria database"}, "values": {"electronic_permittivity": 4.9, "refractive_index": 2.21, "principal_refractive_indices": [2.21, 2.212, 2.216], "birefringence": 0.006, "reflectance_below_the_gap": 0.142, "electronic_polarisability_Å3_per_formula_unit": 16.5, "electronic_permittivity_tensor": [[4.9, 0, -0.01], [0, 4.88, 0], [-0.01, 0, 4.91]], "born_charges_e": [{"site": "Sr", "mean": 2.53, "tensor": [[2.53, 0, -0.01], [0, 2.53, 0], [-0.03, 0, 2.54]]}, {"site": "Mn", "mean": 4.97, "tensor": [[4.99, 0, 0.17], [0, 4.95, 0], [-0.17, 0, 4.98]]}, {"site": "Hf", "mean": 6.53, "tensor": [[6.53, 0, -0.38], [0, 6.49, 0], [0.35, 0, 6.58]]}, {"site": "O1", "mean": -2.77, "tensor": [[-3.8, 0, -1.48], [0, -1.67, 0], [-1.55, 0, -2.83]]}, {"site": "O2", "mean": -2.76, "tensor": [[-2.24, -0.96, 0.8], [-0.94, -3.29, 1.32], [0.75, 1.29, -2.74]]}]}, "ground_state": {"method": "r²SCAN+U", "program": "dft", "energy_above_hull_meV_per_atom": 0, "magnetic_order": "antiferromagnetic"}, "notes_on_the_results": {"notes": ["The remaining notes are on the crystal's structure and ground state.", "In rougher runs, whose k-points may differ, another magnetic order lies only 0.4 meV per Mn above the one that is given, and has a gap in r²SCAN+U that is about 0.4 eV wider."]}, "run_times": {"this_property": ["HSE06 single point (20 atoms, 24 k-points, spin-polarised): 54 s on 16 vCPUs (AMD EPYC).", "HSE06 DFPT permittivity and Born charges with their ground state (20 atoms, 24 k-points, further k-points of its own for the field's response, spin-polarised): 17 min on 32 vCPUs (Intel Xeon).", "Together these used 9.3 vCPU-hours."]}}